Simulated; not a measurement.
{"formula": "Ge(SO4)2", "space_group": "C2/c", "property": "vacancy", "of": {"defect": "O vacancy", "site": ["O", "8f", 0.1535, 0.4249, 0.5804], "charge": 0}, "method": {"name": "r²SCAN+rVV10 supercell, relaxed in a fixed cell", "program": "dft", "known_error": "In 25 pure metals the vacancy's energy was 0.3 eV from the measured one on average and up to 1.1 eV off, and O's in twelve oxides 0.8 eV and up to 1.9; no alloy or metallic compound was checked, and of magnetic compounds only two oxides, whose O vacancies were 0.3 and 0.9 eV too high."}, "notes": ["It is in a supercell of 88 atoms that repeats every 10.9 Å.", "In the compound the chemical potential of O is at most its element's, and wherever it is lower, the vacancy costs less by as much.", "Only the neutral defect was calculated, though in a crystal with a gap a charged one may cost less.", "An element's sites are numbered in the order in which the structure lists them.", "The remaining notes are on the crystal's structure and ground state.", "The gap in r²SCAN+rVV10 is typically 20 to 30% too narrow, by our tests."], "structure": {"cell": {"a": 12.419, "b": 6.694, "c": 8.568, "beta": 127.56}, "sites": [["Ge", "4e", 0, 0.0124, 0.25], ["S", "8f", 0.0892, 0.2385, 0.5446], ["O", "8f", 0.0532, 0.2194, 0.1474], ["O", "8f", 0.0869, 0.1871, 0.7147], ["O", "8f", 0.1536, 0.0632, 0.511], ["O", "8f", 0.1535, 0.4249, 0.5804]], "relaxed_in": "r²SCAN+rVV10", "starting_structure": "a calculated one from the Alexandria database"}, "values": {"formation_energy_with_its_atom_put_in_its_element_eV": 1.88, "the_same_with_no_atom_moved_eV": 2.04, "element_as": "O₂ molecules", "change_of_net_moment_muB": 0.0}, "ground_state": {"method": "r²SCAN+rVV10", "program": "dft", "energy_above_hull_meV_per_atom": 67, "magnetic_order": "none"}, "notes_on_the_results": {"notes": ["Of the sites that DFT relaxed, the cheapest is O4.", "Relaxing moves the nearest atom, S, by 0.13 Å inwards.", "The crystal's gap in r²SCAN+rVV10 is 4.80 eV, and the vacancy leaves no level deep in it, and no free electrons or holes. Its filled levels lie up to about 0.2 eV above the valence band, so any electrons that it frees lie there or lower.", "A learned potential (PET-OMat) gave DFT its first guesses, and found no other low minimum by pushing the atoms around this vacancy. Also relaxed: O1, 0.73 eV higher (its largest move is S's 0.45 Å and its highest filled level lies about 1.3 eV above the valence band); O3, 0.78 eV higher (its largest move is O's 0.62 Å and its highest filled level lies about 1.3 eV above the valence band). A further site was relaxed only with that potential, which puts O2 higher, though it can misrank them.", "The remaining notes are on the crystal's structure and ground state.", "The crystal lies 67 meV per atom above another structure of this formula, one from our own calculations in space group P-3, whose strongest bonds, judged by their lengths, form layers."]}, "run_times": {"this_property": ["The learned potential PET-OMat, relaxations of a supercell with a vacancy (87 atoms, 4 defect positions): 2.9 min on 16 vCPUs (AMD EPYC).", "r²SCAN+rVV10 relaxation in a fixed cell, 6 runs (9 k-points): from 39 s (87 atoms, 7 steps) to 83 s (87 atoms, 13 steps) on 16 vCPUs (AMD EPYC), summing to 5.9 min.", "r²SCAN+rVV10 single point, 15 runs: from 13 s (22 atoms, 64 k-points) to 49 s (87 atoms, 9 k-points, spin-polarised) on 16 vCPUs (AMD EPYC), summing to 8.4 min.", "r²SCAN+rVV10 single point (22 atoms, 36 k-points): 10 s on 4 vCPUs (AMD EPYC).", "Together these used 4.6 vCPU-hours.", "Its runs, timed or not, include those on the perfect crystal, but not any shared ones behind its element's energy."]}}